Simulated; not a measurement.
{"material": "Al₀.₁₈₇₅Ga₀.₈₁₂₅N/Al₀.₃₁₂₅Ga₀.₆₈₇₅N on Al₀.₁₈₇₅Ga₀.₈₁₂₅N(0001)", "family": "junctions of wurtzite nitrides and oxides", "design": {"substrate": "Al0.1875Ga0.8125N", "face": "0001", "first": "Al0.1875Ga0.8125N", "second": "Al0.3125Ga0.6875N"}, "junction": "Al₀.₁₈₇₅Ga₀.₈₁₂₅N/Al₀.₃₁₂₅Ga₀.₆₈₇₅N on Al₀.₁₈₇₅Ga₀.₈₁₂₅N(0001)", "substrate": "Al0.1875Ga0.8125N", "face": "0001", "method": "VASP. Each layer is strained to the substrate's lattice and relaxed in r²SCAN+rVV10. Its band edges are HSE06's, plus the shift that spin–orbit coupling gives the valence edge in r²SCAN. A superlattice of the two, relaxed in r²SCAN, lines them up. An alloy's conduction edge is the centre of its lowest unfolded valley.", "check_against_measurements": {"summary": "Against ten measured wurtzite junctions, all with GaN or ZnO as one side, changes in the barrier for holes were worse than predicting none. That comes from ScAlN on GaN, which missed a second-hand value (Jin et al., 2020, as quoted by Lonergan et al., 2026) by 0.79 eV. Our DFT code gives the same barrier within 0.01, and the cause is unchecked. Scandium was left out of these rules after that was seen. The other nine missed by 0.07 on average, where their measured barriers average only 0.11 and none is over 0.25, so they miss the bar too. Of four barriers for electrons, two came out at about half the measured value, and one at over twice it. Larger barriers are unchecked, and the gaps weren't scored.", "properties": {"barrier for electrons": {"bar": "missed, with only four measured junctions against the six needed, which were 0.18 eV off on barriers that average 0.33", "least_change_taken_as_resolved": "0.35 eV"}, "barrier for holes": {"bar": "missed, with an error in a change of 0.25 eV, or 0.09 without one junction with scandium, where predicting no change has 0.17 and the bar is half of that", "least_change_taken_as_resolved": "0.35 eV"}}, "failed": {"barrier for holes, counting one junction with scandium, which was then left out of the family": "an error in a change of 0.25 eV, against a bar of 0.09 and 0.17 for predicting no change"}}, "limits": "The atoms are at rest and the interfaces abrupt. Each layer is taken as coherent and uniform, whether or not it could be grown so. This method's gaps are mostly too small, by up to about 0.3 eV in cubic III–V compounds, 0.5 in cubic II–VI ones and 0.9 in ZnO, so it can close a narrow gap that is really open. On this polar face the layers' polarisation gives them fields. The barriers are the steps at the interfaces, without those. An alloy's small cell can split its top valence bands without any strain, which lifts its valence edge. The small cell also mixes the valleys, so the conduction edge can lie 0.3 eV above the cell's lowest level, and is then uncertain by about 0.1. The line-up is the mean over two cuts of the alloy's cell, of which the first is shown.", "definition": "A barrier is the step in energy that a carrier meets in passing from the first layer into the second, as the mean of the superlattice's two interfaces. For electrons it is the second layer's conduction edge less the first's, and for holes the first layer's valence edge less the second's.", "barriers_eV": {"HSE06": {"electrons": 0.132, "holes": 0.119}, "HSE06 with spin–orbit coupling": {"electrons": 0.132, "holes": 0.12}}, "alignment_as_calculated": "of type I, with both carriers in the first layer, though its smaller barrier is near enough to zero for the method's error to change the type", "fields_along_0001_in_the_superlattices_layers_MV_per_cm": [-0.6, 0.4], "first_layer": {"material": "Al0.1875Ga0.8125N", "cell": "one special quasirandom structure of 32 atoms", "unstrained_a_by_Vegards_law_A": 3.167, "mean_strain_in_plane_percent": 0.0, "strain_along_growth_axis_percent": 0.09, "mean_tensile_stress_in_plane_GPa": 0.2, "mean_bond_lengths_A": {"Al–N": 1.896, "Ga–N": 1.946}, "band_gap_eV": {"HSE06": 3.605, "HSE06 with spin–orbit coupling": 3.603}, "HSE06_valleys_above_conduction_edge_eV": {"Γ": [0.0], "U": [1.91, 1.93, 1.91], "K": [2.68], "M": [2.8, 2.84, 2.8]}, "r2SCAN_splitting_of_top_two_valence_bands_by_strain_and_the_cells_low_symmetry_eV": 0.009, "structure_before_relaxing": {"cell_A": [[6.334, 0.0, 0.0], [-3.167, 5.485, 0.0], [0.0, 0.0, 10.284]], "symbols": ["Al", "N", "Ga", "N", "Ga", "N", "Ga", "N", "Ga", "N", "Ga", "N", "Ga", "N", "Ga", "N", "Al", "N", "Ga", "N", "Ga", "N", "Ga", "N", "Ga", "N", "Al", "N", "Ga", "N", "Ga", "N"], "positions_A": [[-0.0, 1.828, 1.286], [-0.0, 1.828, 3.214], [1.584, 0.914, 3.856], [1.584, 0.914, 0.643], [-0.0, 1.828, 6.428], [-0.0, 1.828, 8.356], [1.584, 0.914, 8.998], [1.584, 0.914, 5.785], [-1.584, 4.571, 1.286], [-1.584, 4.571, 3.214], [-0.0, 3.657, 3.856], [-0.0, 3.657, 0.643], [-1.584, 4.571, 6.428], [-1.584, 4.571, 8.356], [-0.0, 3.657, 8.998], [-0.0, 3.657, 5.785], [3.167, 1.828, 1.286], [3.167, 1.828, 3.214], [4.75, 0.914, 3.856], [4.75, 0.914, 0.643], [3.167, 1.828, 6.428], [3.167, 1.828, 8.356], [4.75, 0.914, 8.998], [4.75, 0.914, 5.785], [1.584, 4.571, 1.286], [1.584, 4.571, 3.214], [3.167, 3.657, 3.856], [3.167, 3.657, 0.643], [1.584, 4.571, 6.428], [1.584, 4.571, 8.356], [3.167, 3.657, 8.998], [3.167, 3.657, 5.785]]}, "structure_after_relaxing": {"cell_A": [[6.334, 0.0, 0.0], [-3.167, 5.485, 0.0], [0.0, 0.0, 10.293]], "symbols": ["Al", "N", "Ga", "N", "Ga", "N", "Ga", "N", "Ga", "N", "Ga", "N", "Ga", "N", "Ga", "N", "Al", "N", "Ga", "N", "Ga", "N", "Ga", "N", "Ga", "N", "Al", "N", "Ga", "N", "Ga", "N"], "positions_A": [[-0.0, 1.827, 1.277], [-0.0, 1.829, 3.165], [1.584, 0.92, 3.834], [1.586, 0.953, 0.693], [0.0, 1.826, 6.429], [-0.0, 1.826, 8.377], [1.585, 0.917, 9.023], [1.583, 0.916, 5.784], [-1.586, 4.57, 1.29], [-1.618, 4.551, 3.241], [0.0, 3.651, 3.845], [0.0, 3.619, 0.671], [-1.59, 4.569, 6.417], [-1.586, 4.574, 8.373], [-0.0, 3.657, 9.01], [0.0, 3.654, 5.794], [3.167, 1.83, 1.288], [3.167, 1.87, 3.186], [4.75, 0.92, 3.834], [4.748, 0.953, 0.693], [3.167, 1.834, 6.419], [3.167, 1.828, 8.368], [4.749, 0.917, 9.023], [4.751, 0.916, 5.784], [1.586, 4.57, 1.29], [1.618, 4.551, 3.241], [3.167, 3.65, 3.84], [3.167, 3.616, 0.666], [1.59, 4.569, 6.417], [1.586, 4.574, 8.373], [3.167, 3.655, 9.013], [3.167, 3.654, 5.736]]}}, "second_layer": {"material": "Al0.3125Ga0.6875N", "cell": "one special quasirandom structure of 32 atoms", "unstrained_a_by_Vegards_law_A": 3.157, "mean_strain_in_plane_percent": 0.32, "strain_along_growth_axis_percent": -0.01, "mean_tensile_stress_in_plane_GPa": 1.7, "mean_bond_lengths_A": {"Al–N": 1.899, "Ga–N": 1.948}, "band_gap_eV": {"HSE06": 3.857, "HSE06 with spin–orbit coupling": 3.855}, "HSE06_valleys_above_conduction_edge_eV": {"Γ": [0.0], "U": [1.77, 1.77, 1.77], "K": [2.45], "M": [2.6, 2.61, 2.62]}, "r2SCAN_splitting_of_top_two_valence_bands_by_strain_and_the_cells_low_symmetry_eV": 0.012, "structure_before_relaxing": {"cell_A": [[6.334, 0.0, 0.0], [-3.167, 5.485, 0.0], [0.0, 0.0, 10.211]], "symbols": ["Al", "N", "Ga", "N", "Al", "N", "Ga", "N", "Al", "N", "Ga", "N", "Ga", "N", "Ga", "N", "Ga", "N", "Al", "N", "Ga", "N", "Ga", "N", "Al", "N", "Ga", "N", "Ga", "N", "Ga", "N"], "positions_A": [[-0.0, 1.828, 1.276], [-0.0, 1.828, 3.191], [1.584, 0.914, 3.829], [1.584, 0.914, 0.638], [-0.0, 1.828, 6.382], [-0.0, 1.828, 8.296], [1.584, 0.914, 8.934], [1.584, 0.914, 5.743], [-1.584, 4.571, 1.276], [-1.584, 4.571, 3.191], [-0.0, 3.657, 3.829], [-0.0, 3.657, 0.638], [-1.584, 4.571, 6.382], [-1.584, 4.571, 8.296], [-0.0, 3.657, 8.934], [-0.0, 3.657, 5.743], [3.167, 1.828, 1.276], [3.167, 1.828, 3.191], [4.75, 0.914, 3.829], [4.75, 0.914, 0.638], [3.167, 1.828, 6.382], [3.167, 1.828, 8.296], [4.75, 0.914, 8.934], [4.75, 0.914, 5.743], [1.584, 4.571, 1.276], [1.584, 4.571, 3.191], [3.167, 3.657, 3.829], [3.167, 3.657, 0.638], [1.584, 4.571, 6.382], [1.584, 4.571, 8.296], [3.167, 3.657, 8.934], [3.167, 3.657, 5.743]]}, "structure_after_relaxing": {"cell_A": [[6.334, 0.0, 0.0], [-3.167, 5.485, 0.0], [0.0, 0.0, 10.229]], "symbols": ["Al", "N", "Ga", "N", "Al", "N", "Ga", "N", "Al", "N", "Ga", "N", "Ga", "N", "Ga", "N", "Ga", "N", "Al", "N", "Ga", "N", "Ga", "N", "Al", "N", "Ga", "N", "Ga", "N", "Ga", "N"], "positions_A": [[-0.003, 1.828, 1.278], [-0.036, 1.808, 3.169], [1.574, 0.914, 3.819], [1.545, 0.898, 0.684], [-0.005, 1.827, 6.369], [-0.003, 1.831, 8.266], [1.574, 0.919, 8.952], [1.548, 0.933, 5.774], [-1.582, 4.572, 1.265], [-1.581, 4.574, 3.153], [-0.0, 3.654, 3.808], [0.002, 3.653, 0.706], [-1.579, 4.571, 6.385], [-1.581, 4.569, 8.334], [0.002, 3.648, 8.964], [0.001, 3.617, 5.764], [3.169, 1.824, 1.279], [3.2, 1.806, 3.23], [4.758, 0.912, 3.814], [4.789, 0.895, 0.679], [3.175, 1.824, 6.373], [3.169, 1.827, 8.33], [4.76, 0.917, 8.955], [4.789, 0.933, 5.716], [1.581, 4.574, 1.277], [1.58, 4.614, 3.174], [3.166, 3.664, 3.808], [3.164, 3.696, 0.694], [1.582, 4.578, 6.374], [1.581, 4.572, 8.324], [3.165, 3.659, 8.965], [3.168, 3.659, 5.753]]}}, "superlattice_before_relaxing": {"cell_A": [[6.334, 0.0, 0.0], [-3.167, 5.485, 0.0], [0.0, 0.0, 30.783]], "symbols": ["Al", "N", "Ga", "N", "Ga", "N", "Ga", "N", "Ga", "N", "Ga", "N", "Ga", "N", "Ga", "N", "Al", "N", "Ga", "N", "Ga", "N", "Ga", "N", "Ga", "N", "Al", "N", "Ga", "N", "Ga", "N", "Al", "N", "Ga", "N", "Ga", "N", "Ga", "N", "Al", "N", "Ga", "N", "Ga", "N", "Al", "N", "Al", "N", "Ga", "N", "Al", "N", "Ga", "N", "Al", "N", "Ga", "N", "Ga", "N", "Ga", "N", "Ga", "N", "Al", "N", "Ga", "N", "Ga", "N", "Al", "N", "Ga", "N", "Ga", "N", "Ga", "N", "Al", "N", "Ga", "N", "Al", "N", "Ga", "N", "Ga", "N", "Al", "N", "Al", "N", "Ga", "N"], "positions_A": [[-0.0, 1.827, 1.277], [-0.0, 1.829, 3.165], [1.584, 0.92, 3.834], [1.586, 0.953, 0.693], [0.0, 1.826, 6.429], [-0.0, 1.826, 8.377], [1.585, 0.917, 9.023], [1.583, 0.916, 5.784], [-1.586, 4.57, 1.29], [-1.618, 4.551, 3.241], [-0.0, 3.651, 3.845], [0.0, 3.619, 0.671], [-1.59, 4.569, 6.417], [-1.586, 4.574, 8.373], [-0.0, 3.657, 9.01], [-0.0, 3.654, 5.794], [3.167, 1.83, 1.288], [3.167, 1.87, 3.186], [4.75, 0.92, 3.834], [4.748, 0.953, 0.693], [3.167, 1.834, 6.419], [3.167, 1.828, 8.368], [4.749, 0.917, 9.023], [4.751, 0.916, 5.784], [1.586, 4.57, 1.29], [1.618, 4.551, 3.241], [3.167, 3.65, 3.84], [3.167, 3.616, 0.666], [1.59, 4.569, 6.417], [1.586, 4.574, 8.373], [3.167, 3.655, 9.013], [3.167, 3.654, 5.736], [-0.0, 1.827, 11.57], [-0.0, 1.829, 13.458], [1.584, 0.92, 14.127], [1.586, 0.953, 10.986], [-1.586, 4.57, 11.583], [-1.618, 4.551, 13.534], [-0.0, 3.651, 14.138], [0.0, 3.619, 10.964], [3.167, 1.83, 11.581], [3.167, 1.87, 13.479], [4.75, 0.92, 14.127], [4.748, 0.953, 10.986], [1.586, 4.57, 11.583], [1.618, 4.551, 13.534], [3.167, 3.65, 14.133], [3.167, 3.616, 10.959], [-0.003, 1.828, 16.718], [-0.036, 1.808, 18.608], [1.574, 0.914, 19.258], [1.545, 0.898, 16.123], [-0.005, 1.827, 21.808], [-0.003, 1.831, 23.705], [1.574, 0.919, 24.392], [1.548, 0.933, 21.213], [-1.582, 4.572, 16.705], [-1.581, 4.574, 18.593], [-0.0, 3.654, 19.248], [0.002, 3.653, 16.145], [-1.579, 4.571, 21.824], [-1.581, 4.569, 23.773], [0.002, 3.648, 24.404], [0.001, 3.617, 21.203], [3.169, 1.824, 16.718], [3.2, 1.806, 18.669], [4.758, 0.912, 19.254], [4.789, 0.895, 16.118], [3.175, 1.824, 21.812], [3.169, 1.827, 23.769], [4.76, 0.917, 24.394], [4.789, 0.933, 21.156], [1.581, 4.574, 16.716], [1.58, 4.614, 18.613], [3.166, 3.664, 19.247], [3.164, 3.696, 16.134], [1.582, 4.578, 21.814], [1.581, 4.572, 23.763], [3.165, 3.659, 24.404], [3.168, 3.659, 21.192], [-0.003, 1.828, 26.946], [-0.036, 1.808, 28.837], [1.574, 0.914, 29.487], [1.545, 0.898, 26.352], [-1.582, 4.572, 26.933], [-1.581, 4.574, 28.822], [-0.0, 3.654, 29.476], [0.002, 3.653, 26.374], [3.169, 1.824, 26.947], [3.2, 1.806, 28.898], [4.758, 0.912, 29.482], [4.789, 0.895, 26.347], [1.581, 4.574, 26.945], [1.58, 4.614, 28.842], [3.166, 3.664, 29.476], [3.164, 3.696, 26.362]]}, "superlattice_after_relaxing": {"cell_A": [[6.334, 0.0, 0.0], [-3.167, 5.485, 0.0], [0.0, 0.0, 30.783]], "symbols": ["Al", "N", "Ga", "N", "Ga", "N", "Ga", "N", "Ga", "N", "Ga", "N", "Ga", "N", "Ga", "N", "Al", "N", "Ga", "N", "Ga", "N", "Ga", "N", "Ga", "N", "Al", "N", "Ga", "N", "Ga", "N", "Al", "N", "Ga", "N", "Ga", "N", "Ga", "N", "Al", "N", "Ga", "N", "Ga", "N", "Al", "N", "Al", "N", "Ga", "N", "Al", "N", "Ga", "N", "Al", "N", "Ga", "N", "Ga", "N", "Ga", "N", "Ga", "N", "Al", "N", "Ga", "N", "Ga", "N", "Al", "N", "Ga", "N", "Ga", "N", "Ga", "N", "Al", "N", "Ga", "N", "Al", "N", "Ga", "N", "Ga", "N", "Al", "N", "Al", "N", "Ga", "N"], "positions_A": [[-0.006, 1.825, 1.26], [-0.003, 1.827, 3.153], [1.585, 0.922, 3.822], [1.583, 0.953, 0.688], [0.0, 1.825, 6.43], [0.0, 1.824, 8.385], [1.586, 0.915, 9.031], [1.583, 0.916, 5.78], [-1.586, 4.571, 1.283], [-1.618, 4.55, 3.237], [0.001, 3.649, 3.836], [0.0, 3.62, 0.663], [-1.591, 4.568, 6.413], [-1.586, 4.572, 8.378], [-0.0, 3.656, 9.02], [0.0, 3.653, 5.791], [3.173, 1.828, 1.264], [3.17, 1.868, 3.17], [4.749, 0.921, 3.829], [4.751, 0.954, 0.632], [3.166, 1.832, 6.417], [3.167, 1.827, 8.373], [4.748, 0.915, 9.031], [4.751, 0.916, 5.783], [1.586, 4.578, 1.274], [1.618, 4.553, 3.231], [3.166, 3.648, 3.829], [3.166, 3.621, 0.659], [1.59, 4.568, 6.415], [1.586, 4.572, 8.38], [3.167, 3.653, 9.023], [3.166, 3.652, 5.731], [0.0, 1.825, 11.585], [0.001, 1.829, 13.476], [1.581, 0.92, 14.153], [1.587, 0.951, 11.003], [-1.585, 4.568, 11.601], [-1.617, 4.548, 13.559], [0.002, 3.648, 14.168], [-0.0, 3.617, 10.979], [3.167, 1.828, 11.601], [3.167, 1.87, 13.507], [4.753, 0.918, 14.149], [4.747, 0.952, 11.003], [1.586, 4.567, 11.599], [1.618, 4.548, 13.555], [3.166, 3.651, 14.161], [3.168, 3.613, 10.976], [-0.003, 1.827, 16.702], [-0.036, 1.807, 18.594], [1.574, 0.912, 19.243], [1.548, 0.899, 16.111], [-0.006, 1.827, 21.802], [-0.003, 1.832, 23.704], [1.573, 0.92, 24.397], [1.548, 0.933, 21.203], [-1.588, 4.568, 16.681], [-1.585, 4.572, 18.573], [0.0, 3.655, 19.23], [0.002, 3.652, 16.135], [-1.579, 4.571, 21.82], [-1.581, 4.571, 23.774], [0.002, 3.649, 24.409], [0.0, 3.618, 21.192], [3.17, 1.831, 16.703], [3.201, 1.808, 18.655], [4.759, 0.911, 19.239], [4.786, 0.896, 16.103], [3.174, 1.824, 21.805], [3.169, 1.828, 23.768], [4.76, 0.918, 24.399], [4.789, 0.933, 21.146], [1.588, 4.571, 16.69], [1.583, 4.613, 18.592], [3.166, 3.664, 19.237], [3.165, 3.693, 16.065], [1.58, 4.578, 21.807], [1.58, 4.573, 23.763], [3.164, 3.66, 24.408], [3.168, 3.66, 21.185], [-0.003, 1.828, 26.96], [-0.037, 1.808, 28.856], [1.578, 0.916, 29.508], [1.544, 0.9, 26.361], [-1.583, 4.574, 26.945], [-1.583, 4.577, 28.836], [-0.0, 3.658, 29.49], [0.002, 3.654, 26.385], [3.169, 1.826, 26.956], [3.202, 1.807, 28.907], [4.755, 0.916, 29.504], [4.789, 0.896, 26.355], [1.582, 4.577, 26.956], [1.582, 4.618, 28.857], [3.166, 3.663, 29.493], [3.164, 3.698, 26.37]]}, "run_times": ["r²SCAN+rVV10 relaxation of a strained layer in VASP, 2 runs (32 atoms): 980 to 1,081 s each on 16 vCPUs (AMD EPYC).", "r²SCAN and HSE06 levels of a strained layer in VASP, 2 runs (32 atoms): 1,796 to 3,677 s each on 16 vCPUs (AMD EPYC).", "r²SCAN levels of a strained layer, without and with spin–orbit coupling, in VASP, 2 runs (32 atoms): 594 to 864 s each on 16 vCPUs (AMD EPYC).", "r²SCAN relaxation of the superlattice in VASP, 2 runs (96 atoms): 724 to 842 s each on 60 vCPUs (AMD EPYC, Intel Xeon)."]}